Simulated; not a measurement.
{"title": "A matched pair for the selective deposition of HfO₂: Hf(NMe₂)₄, with SiMe₃(NMe₂) as the inhibitor, on Ir(111) and on HfO₂", "precursor": "Hf(NMe₂)₄ [tetrakis(dimethylamido)hafnium]", "inhibitor": "SiMe₃(NMe₂) [(dimethylamino)trimethylsilane]", "co-reactant": "H₂O [water]", "series": ["Selective deposition: Hf(NMe₂)₄ [tetrakis(dimethylamido)hafnium], after SiMe₃(NMe₂) [(dimethylamino)trimethylsilane], on two surfaces. The first is each member in turn, and the second is amorphous HfO₂ with 6.7 OH per nm²"], "method": "Plane-wave PAW DFT, on periodic slabs. Learned potentials quenched any glass and proposed the poses and paths, and r²SCAN+rVV10 refined the lowest, so it gives the structures, bond lengths and charges. The other functionals' energies are single points on those structures, with hybrids only where the slab has a gap. A lower pose or path may exist, and only a few sorts of first reaction were searched. On a layer those were up to three sorts at what is left of the surface, and one attack on the inhibitor.", "known_errors": "Such calculations failed our test of whether they predict a measured selectivity. A kinetic rule, which we fixed beforehand, turned their energies into a call of growth on one surface, on the other, or with no selectivity. It was right for 22 of 50 published cases (44%), where always saying “no selectivity” is right for 25. Of the 25 selective cases it got 6 and had 3 backwards, and it called 9 of the other 25 selective. Where all the functionals agreed it was right for 19 of 38. On 24 further cases it got 11, as does that same guess. This tests the slabs, the energies and that rule together, and says nothing of any one energy's accuracy. The simpler comparisons of rates that are given here weren't tested themselves, and neither they nor the methods' agreement should be read as a forecast of whether or where a film grows. Each surface is one small, ideal patch, which is taken to stay as it is. A rate is that of the most reactive site that was found, however scarce, so a face with few such sites can seem as reactive as one with many. Steps, grain boundaries, dirt, later reactions, the precursor's decomposition in the gas and the growth of nuclei are left out, so a ratio of first steps' rates isn't a film's selectivity. This method's transition states missed our check against measurements: r²SCAN+rVV10 put 18 of 19, mostly of small molecules on silicon and metals, lower against the gas than experiments do, and was off by 0.38 eV on average (76% of their mean size, or 3.7 decades in a rate at 250 °C), and rev-vdW-DF2 by 0.30 eV (59%). A second check judged r²SCAN+rVV10's mean errors by pass marks that we fixed beforehand. Its measurements are mostly of small molecules, and its desorptions mostly of weakly bound ones, near 200 K. The 55 free-energy barriers to desorption from metals were 22% off, mostly too high, which passes, but is no better than guessing one value for all (rev-vdW-DF2 was 30% off, mostly too low, and misses). Without Au and Ag r²SCAN+rVV10's error is 32%, which would miss. The 31 on bare oxides and graphite were 18% off, which passes (rev-vdW-DF2 was 29% off, and misses). The 20 prefactors of desorption were 1.5 decades off, mostly too high, which only just passes, but is no better than guessing one value for all. The 16 free-energy barriers to a first reaction on metals were 26% off, mostly too low, which misses (rev-vdW-DF2 was 26% off, mostly too low, and misses). The 14 free-energy barriers to a layer's decomposition on metals were 51% off, mostly too high, which misses, and is no better than guessing one value for all (rev-vdW-DF2 was 50% off, and misses). The worst was four times too high, in a perfect layer that left its fragments no free site, and 3 more layers gave no value. The 10 chances that a precursor reacts at a collision were 4.2 decades off, too high in 8, which misses, and is no better than guessing one value for all (rev-vdW-DF2 was 4.0 decades off, too high in 8, and misses). About half of those references are our estimates from the dose that saturates a face, whereas the calculation is for its best site. The 12 chances that H₂ or CH₄ reacts at a collision with a metal were 1.6 decades off, too high in 12, which passes (rev-vdW-DF2 was 1.0 decades off, too high in 10, and passes). The 43 full layers' densities were 27% off, which misses. On metals the outcome was right for 42 of 43 molecules that react on heating, and 18 of 27 that leave whole, which misses. Another 5 of its slowest cases hadn't ended. No rate was checked for a precursor of Mo, Ru or Hf, on a native oxide, or for any precursor on a layer. ", "definitions": "Energies are electronic ones, in eV, with no zero-point term. A binding energy, a top and a reaction energy count from the surface and the molecule apart, and are negative where they lie lower. A reaction's top is its highest saddle, or what stands in for one, and its products may lie higher still. Its barrier is that top above the whole molecule's bound state, as it's given. No barrier was searched between that state and the gas or a path's start, so the desorption barrier is taken as the binding's size. A reaction's values are those of the site where its path was followed, and its product may lie lower at another. A table of the fastest reaction's rates takes each method's own fastest at each temperature. But on a layer each reaction's way in from the gas was followed too, and gives the top where it's the harder step. A layer's loss counts from the intact layer, with any co-reactant apart. It's that of one of the better-held molecules, so a weaker one may go sooner, and the last ones later. A method that has no value for it is given r²SCAN+rVV10's in the fates. Those and the uptakes are a freshly dosed layer's, before any co-reactant. A star marks what is bound to the surface, and ·H a molecule or ligand that has taken up a hydrogen.", "rates": {"about": "Rates are by transition-state theory, from each named method's energies on r²SCAN+rVV10's structures, with a value for each temperature. The spread is the range of the methods' logarithms. rev-vdW-DF2 and optB88-vdW are close kin, so their agreement shows little. Gases are ideal, with their translation, rigid rotation, symmetry number and spin. Calculated vibrations are r²SCAN+rVV10's harmonic ones, of the whole molecule and of the surface's light atoms that it engages. A small imaginary one counts as real, and any under 50 cm⁻¹ is raised to that. Estimated vibrations come from a rule of ours, which turns a gas's rigid motions into soft vibrations and is fitted to calculated ones, so their prefactors are only typical ones. On 919 calculated states, most of them outside that fit, it misses the free energy's thermal part by 12% on average (about 13-fold in a rate at 280 °C), and by far more with bulky ligands, so it's shifted to match a like calculated state where there is one. For a bulky precursor that is bonded or reacting on an insulator's layer, that shift instead comes from fits of ours to how tightly its structure is held, made on about 4,000 calculated states. With each face left out in turn, they miss those states' thermal part by 5% on average (about threefold in a rate at 250 °C). They're less sure in the most crowded states, and at a top that is no saddle. On a conductor's layer the same fits are used, and are less sure, since they were made on insulators. They're corrected there by half of their mean miss on the clean face, for that precursor or else for others. Every site is taken to cover 0.2 nm², to match the calculated one, to ignore its neighbours and to trap each molecule that strikes it while it's empty. Desorption follows from that by detailed balance. “At once” marks a constant over kT/h, about 10¹³ s⁻¹, where this theory fails and no spread is given. A reaction's rate is how fast an unreacted site is converted for good, if that were its only reaction. A product can fall back until its by-product leaves, or until a further step uses it up, which is assumed to take a second. Only the time that a site spends unreacted is counted, so a rate can exceed that step's. A layer's group that leaves as a molecule counts as lost only once it's in the gas. An H atom that splits off an arriving molecule on a metal is assumed not to return. The rate includes the wait for a molecule, so it can't exceed the collisions, and methods that all reach that limit may still differ on the barrier. Tunnelling, other conformers and a weakly bound molecule's free gliding are left out, so the spread isn't the whole error. These are single steps on an ideal face, and not rates of growth.", "celsius": [150, 250, 350], "pressures_Pa": {"precursor": 10, "inhibitor": 100, "co-reactant": 100}}, "surfaces": {"Ir(111)": {"is": "bare Ir(111)", "work_function_eV": {"r²SCAN+rVV10": 5.63}}, "HfO₂": {"is": "amorphous HfO₂ with 6.7 OH per nm²", "note": "This is one patch of 1.2 nm² of one glass, whose sites differ from each other and from other patches'.", "slab's_band_edges_from_the_vacuum_eV": {"r²SCAN+rVV10": {"highest_filled": -5.69, "lowest_empty": -1.4}, "HSE06-D3(BJ)": {"highest_filled": -6.39, "lowest_empty": -1.07}}}}, "precursor_on_the_clean_surfaces": {"Ir(111)": {"cell": "1.02 nm², 64 atoms before the gas, 3×3 k-points and 570 eV", "whole_molecule": {"held_by": "4 bonds between its Hf and the face's Ir and 2 bonds between its N and the face's Ir", "shortest_distances_Å": {"its Hf to the face's Ir": 2.85, "its N to the face's Ir": 2.12}, "its_most_stretched_bond": "Hf–N, by 15%", "bader_charge_of_the_bound_molecule_e": 0.42, "binding_energy_eV": {"r²SCAN+rVV10": -4.11, "rev-vdW-DF2": -3.38, "optB88-vdW": -3.51, "spread": "0.73 eV (18%)"}, "vibrations": "calculated", "desorption": {"log10_rate_constant_per_second": {"r²SCAN+rVV10": [-23.9, -14.7, -8.5], "rev-vdW-DF2": [-15.2, -7.7, -2.6], "optB88-vdW": [-16.8, -9.0, -3.7], "spread": [8.7, 7.0, 5.9]}}}, "fastest_reaction_by_r²SCAN+rVV10_at_250_C": {"equation": "Hf(NMe₂)₄ → C₈H₂₃HfN₄* + H*, by C–H scission", "doubts": ["Some of these results are doubtful; see the notes after them."], "sort": "scission of one of its C–H bonds", "lengths_at_its_top_Å": {"C–H, parting": 1.45}, "bader_charge_of_the_gas's_atoms_at_its_end_e": 0.17, "reaction_energy_eV": {"r²SCAN+rVV10": -4.52, "rev-vdW-DF2": -3.58, "optB88-vdW": -3.55, "spread": "0.97 eV (21%)"}, "vibrations": "calculated", "notes_on_the_results": {"doubts": ["On its path the molecule comes near its periodic image, so the values include that contact.", "Its reaction energy is that of a lower form of the product, to which no way was calculated."]}}, "other_reactions": [{"equation": "Hf(NMe₂)₄ → Hf(NMe₂)₃* + NMe₂*", "doubts": ["Some of these results are doubtful; see the notes after them."], "r²SCAN+rVV10": {"reaction_energy_eV": -3.84}, "notes_on_the_results": {"doubts": ["At 250 °C its product mostly falls back.", "Its saddle is very loose, or another motion's.", "On its path the molecule comes near its periodic image, so the values include that contact."]}}]}, "HfO₂": {"cell": "1.19 nm², 105 atoms before the gas, 1×1 k-points and 540 eV", "doubts": ["Some of these results are doubtful; see the notes after them."], "whole_molecule": {"held_by": "1 bond between its Hf and the face's O, 1 bond between its N and the face's Hf and 1 hydrogen bond between its N and the face's H", "shortest_distances_Å": {"its Hf to the face's O": 2.13, "its N to the face's Hf": 2.33, "its N to the face's H": 1.88}, "its_most_stretched_bond": "Hf–N, by 11%", "bader_charge_of_the_bound_molecule_e": 0.07, "binding_energy_eV": {"r²SCAN+rVV10": -2.19, "rev-vdW-DF2": -1.83, "optB88-vdW": -2.14, "HSE06-D3(BJ)": -2.18, "ωB97M-V": -2.24, "spread": "0.41 eV (19%)"}, "vibrations": "calculated", "desorption": {"log10_rate_constant_per_second": {"r²SCAN+rVV10": [-2.5, 2.2, 5.5], "rev-vdW-DF2": [1.7, 5.7, 8.3], "optB88-vdW": [-1.9, 2.7, 5.9], "HSE06-D3(BJ)": [-2.4, 2.3, 5.5], "ωB97M-V": [-3.2, 1.7, 5.0], "spread": [4.9, 4.0, 3.3]}}}, "fastest_reaction_by_r²SCAN+rVV10_at_250_C": {"equation": "O–H* + Hf(NMe₂)₄ → O–Hf(NMe₂)₃* + HNMe₂", "doubts": ["Some of these results are doubtful; see the notes after them."], "sort": "exchange of its NMe₂ with the face's O–H", "lengths_at_its_top_Å": {"O–H, parting": 1.1, "H–N, forming": 1.5, "Hf–O, forming": 2.56}, "desorption_barrier_of_the_by_product_eV": {"r²SCAN+rVV10": 1.08, "rev-vdW-DF2": 0.94, "optB88-vdW": 1.08, "HSE06-D3(BJ)": 0.92, "ωB97M-V": 1.17, "spread": "0.25 eV (23%)"}, "vibrations": "calculated and estimated", "notes_on_the_results": {"doubts": ["Another proposed path, which might be lower, came to nothing in DFT."]}}, "other_reactions": [{"equation": "Hf(NMe₂)₄ → HfC₈H₂₄N₄(H)*, with what it took from the face in brackets", "no_result": "DFT followed it, but its top, its product or its rate was unsound, so its values are left out. As calculated it wasn't clearly faster than those that are given, though it might be."}, {"equation": "Hf(NMe₂)₄ → Hf(NMe₂)₃* + NMe₂*", "no_result": "DFT followed it, but its top, its product or its rate was unsound, so its values are left out. As calculated it wasn't clearly faster than those that are given, though it might be."}], "notes_on_the_results": {"doubts": ["The face has rearranged under the bound molecule, in that 1 of its Hf–O bonds parted. The binding includes that, and no barrier to it was searched for."]}}}, "inhibitor_on_the_clean_surfaces": {"Ir(111)": {"cell": "1.02 nm², 64 atoms before the gas, 3×3 k-points and 570 eV", "whole_molecule": {"held_by": "1 bond between its N and the face's Ir", "shortest_distances_Å": {"its N to the face's Ir": 2.31}, "its_most_stretched_bond": "Si–N, by 6%", "bader_charge_of_the_bound_molecule_e": 0.18, "binding_energy_eV": {"r²SCAN+rVV10": -1.42, "rev-vdW-DF2": -1.08, "optB88-vdW": -1.17, "spread": "0.34 eV (24%)"}, "vibrations": "calculated", "desorption": {"log10_prefactor_per_second_at_250_C": 18.8, "log10_rate_constant_per_second": {"r²SCAN+rVV10": [2.7, 5.8, 7.9], "rev-vdW-DF2": [6.7, 9.0, 10.6], "optB88-vdW": [5.7, 8.2, 9.9], "spread": [4.0, 3.2, 2.7]}}}, "fastest_reaction_by_r²SCAN+rVV10_at_250_C": {"equation": "SiMe₃(NMe₂) → C₅H₁₄NSi* + H*, by C–H scission", "doubts": ["Some of these results are doubtful; see the notes after them."], "sort": "scission of one of its C–H bonds", "lengths_at_its_top_Å": {"C–H, parting": 1.39}, "bader_charge_of_the_gas's_atoms_at_its_end_e": -0.09, "reaction_energy_eV": {"r²SCAN+rVV10": -1.91, "rev-vdW-DF2": -1.47, "optB88-vdW": -1.49, "spread": "0.44 eV (23%)"}, "vibrations": "calculated", "log10_prefactor_per_second_at_250_C": 11.6, "notes_on_the_results": {"doubts": ["By r²SCAN+rVV10 at 250 °C its H could return within a second, so its rate holds only if that H is carried off.", "Its reaction energy is that of a lower form of the product, to which no way was calculated."]}}, "other_reactions": [{"equation": "SiMe₃(NMe₂) → SiMe₃* + NMe₂*", "doubts": ["Some of these results are doubtful; see the notes after them."], "r²SCAN+rVV10": {"reaction_energy_eV": -1.8}, "notes_on_the_results": {"doubts": ["Its reaction energy is that of a lower form of the product, to which no way was calculated."]}}]}, "HfO₂": {"cell": "1.19 nm², 105 atoms before the gas, 1×1 k-points and 540 eV", "whole_molecule": {"held_by": "1 bond between its N and the face's Hf", "shortest_distances_Å": {"its N to the face's Hf": 2.73}, "its_most_stretched_bond": "Si–N, by 4%", "bader_charge_of_the_bound_molecule_e": 0.02, "binding_energy_eV": {"r²SCAN+rVV10": -1.17, "rev-vdW-DF2": -0.89, "optB88-vdW": -1.18, "HSE06-D3(BJ)": -1.27, "ωB97M-V": -1.31, "spread": "0.42 eV (36%)"}, "vibrations": "calculated", "desorption": {"log10_prefactor_per_second_at_250_C": 19.3, "log10_rate_constant_per_second": {"r²SCAN+rVV10": [6.9, 9.3, 10.9], "rev-vdW-DF2": [10.4, 12.1, "at once"], "optB88-vdW": [6.9, 9.3, 10.9], "HSE06-D3(BJ)": [5.8, 8.4, 10.1], "ωB97M-V": [5.3, 8.0, 9.8], "spread": [5.1, 4.1, null]}}}, "fastest_reaction_by_r²SCAN+rVV10_at_250_C": {"equation": "O–H* + SiMe₃(NMe₂) → O–SiMe₃* + HNMe₂", "sort": "exchange of its NMe₂ with the face's O–H", "lengths_at_its_top_Å": {"O–H, parting": 1.67, "H–N, forming": 1.04, "Si–O, forming": 1.85}, "reaction_energy_with_the_by_product_in_the_gas_eV": {"r²SCAN+rVV10": -0.96, "rev-vdW-DF2": -0.85, "optB88-vdW": -0.94, "HSE06-D3(BJ)": -1.02, "ωB97M-V": -0.95, "spread": "0.17 eV (18%)"}, "desorption_barrier_of_the_by_product_eV": {"r²SCAN+rVV10": 0.95, "rev-vdW-DF2": 0.84, "optB88-vdW": 1.01, "HSE06-D3(BJ)": 0.97, "ωB97M-V": 0.93, "spread": "0.17 eV (18%)"}, "vibrations": "calculated", "log10_prefactor_per_second_at_250_C": 11.8}, "other_reactions": [{"equation": "SiMe₃(NMe₂) → SiMe₃* + NMe₂*, with further changes of bonds", "doubts": ["Some of these results are doubtful; see the notes after them."], "r²SCAN+rVV10": {"reaction_energy_eV": -1.41}, "notes_on_the_results": {"doubts": ["Bonds other than its own changed too, and the energies include that.", "Its reaction energy is that of a lower form of the product, to which no way was calculated."]}}]}}, "inhibitor_layers": {"Ir(111)": {"form": "a layer of SiC₅H₁₄N from SiMe₃(NMe₂), held by C–Ir and N–Ir bonds (SiMe₃(NMe₂) → SiC₅H₁₄N* + ½ H₂)", "molecules_in_the_cell": 3, "molecules_per_nm2": 1.9, "height_Å": 5.5, "bonds_to_the_face": {"C–Ir": {"for_each_molecule": 1.0, "mean_Å": 2.11}, "N–Ir": {"for_each_molecule": 1.0, "mean_Å": 2.27}}, "share_of_the_face_hidden_from_above": 0.81, "widest_opening_from_above_Å": 1.9, "widest_opening_with_one_missing_Å": 7.8, "energy_of_adding_the_first_eV": {"r²SCAN+rVV10": -1.4, "rev-vdW-DF2": -1.06, "optB88-vdW": -1.09, "spread": "0.34 eV (24%)"}, "loss_by_heat": {"equation": "SiC₅H₁₄N* → SiC₄H₁₂N* + CH* + H*", "doubts": ["Only the scission of one of each molecule's Si–C bonds was searched. Its other bonds may part far sooner.", "Some of these results are doubtful; see the notes after them."], "reaction_energy_eV": {"r²SCAN+rVV10": -1.08, "rev-vdW-DF2": -0.91, "optB88-vdW": -0.75, "spread": "0.33 eV (31%)"}, "vibrations": "calculated and estimated", "log10_rate_of_crossing_its_top_per_molecule_per_second": {"r²SCAN+rVV10": [8.3, 9.2, 9.8], "rev-vdW-DF2": [8.0, 9.0, 9.6], "optB88-vdW": [6.7, 7.9, 8.7], "spread": [1.6, 1.3, 1.1]}, "notes_on_the_results": {"doubts": ["Bonds other than its own changed too, and the energies include that.", "In SiC₅H₁₄N* → SiC₄H₁₂N* + CH* + H* nothing was followed to the gas. Its products lie where the path ended, which may be far above their lowest places. So the molecule may decompose nearly as fast as it crosses that top."]}}}, "HfO₂": {"height_Å": 3.5, "bonds_to_the_face": {"Si–O": {"for_each_molecule": 1.0, "mean_Å": 1.66}}, "share_of_the_face_hidden_from_above": 0.76, "widest_opening_from_above_Å": 3.5, "widest_opening_with_one_missing_Å": 5.1, "face's_protons_left_in_the_cell": {"O–H": 5}, "energy_of_adding_the_first_eV": {"r²SCAN+rVV10": -1.02, "rev-vdW-DF2": -0.89, "optB88-vdW": -1.01, "HSE06-D3(BJ)": -1.08, "ωB97M-V": -1.03, "spread": "0.19 eV (19%)"}, "loss_by_heat": {"equation": "C₃H₉OSi* + H* → C₃H₁₀OSi", "note": "In r²SCAN+rVV10 its top is crossed far faster than this, and the rate is set by the escape of what leaves.", "reaction_energy_with_the_by_product_adsorbed_eV": {"r²SCAN+rVV10": 0.79, "rev-vdW-DF2": 0.72, "optB88-vdW": 0.72, "HSE06-D3(BJ)": 0.78, "ωB97M-V": 0.82, "spread": "0.10 eV (13%)"}, "reaction_energy_with_the_by_product_in_the_gas_eV": {"r²SCAN+rVV10": 2.28, "rev-vdW-DF2": 2.02, "optB88-vdW": 2.25, "HSE06-D3(BJ)": 2.31, "ωB97M-V": 2.36, "spread": "0.34 eV (15%)"}, "vibrations": "calculated", "log10_rate_per_molecule_per_second": {"r²SCAN+rVV10": [-7.8, -2.8, 0.5], "rev-vdW-DF2": [-4.7, -0.3, 2.6], "optB88-vdW": [-7.4, 0.8], "HSE06-D3(BJ)": [-8.2, -3.1, 0.3], "ωB97M-V": [-8.7, -3.6, -0.1]}}, "loss_by_H₂O": {"equation": "C₃H₉OSi* + H₂O → C₃H₁₀OSi + OH*", "reaction_energy_with_the_by_product_in_the_gas_eV": {"r²SCAN+rVV10": 0.47, "rev-vdW-DF2": 0.45, "optB88-vdW": 0.6, "HSE06-D3(BJ)": 0.62, "ωB97M-V": 0.55, "spread": "0.17 eV (36%)"}, "vibrations": "calculated", "log10_rate_per_molecule_per_second": {"r²SCAN+rVV10": [0.6, 1.0, 1.1], "rev-vdW-DF2": [0.1, 0.3, 0.5], "optB88-vdW": [0.1, 0.5, 0.7], "HSE06-D3(BJ)": [-0.7, -0.3, 0.0], "ωB97M-V": [-0.4, 0.3, 0.5], "spread": [1.3, 1.3, 1.1]}}}}, "precursor_on_a_full_layer": {"Ir(111)": {"note": "These take the layer as given, though r²SCAN+rVV10 doesn't show it to stay at 150 or 250 or 350 °C.", "cell": "1.59 nm², with 163 atoms in the slab and its layer, 2×2 k-points and a cutoff of 570 eV", "not_searched": ["The products of scission of its Hf–NMe₂ bond didn't keep their bonds as DFT relaxed them."], "whole_molecule": {"held_by": "no bond or hydrogen bond, going by distances", "shortest_distances_Å": {"its C to an inhibitor's H": 2.55}, "height_of_its_Hf_above_the_undisturbed_layer's_highest_heavy_atom_Å": 1.8, "bader_charge_of_the_bound_molecule_e": 0.0, "binding_energy_eV": {"r²SCAN+rVV10": -0.89, "rev-vdW-DF2": -0.71, "optB88-vdW": -1.02, "spread": "0.31 eV (35%)"}, "vibrations": "estimated", "desorption": {"log10_prefactor_per_second_at_250_C": 19.1, "log10_rate_constant_per_second": {"r²SCAN+rVV10": [9.8, 11.6, 12.8], "rev-vdW-DF2": [11.9, "at once", "at once"], "optB88-vdW": [8.2, 10.3, 11.7], "spread": [3.7, null, null]}}}, "fastest_reaction_by_r²SCAN+rVV10_at_250_C": {"equation": "Hf(NMe₂)₄ → C₈H₂₃HfN₄* + H*, by C–H scission", "doubts": ["Some of these results are doubtful; see the notes after them."], "sort": "scission of one of its C–H bonds", "lengths_at_its_top_Å": {"C–H, parting": 1.64}, "reaction_energy_eV": {"r²SCAN+rVV10": -0.3, "rev-vdW-DF2": 0.1, "optB88-vdW": -0.14, "spread": "0.40 eV (133%)"}, "vibrations": "estimated", "log10_prefactor_per_second_at_250_C": 10.5, "notes_on_the_results": {"doubts": ["By r²SCAN+rVV10 at 250 °C its H could return within a second, so its rate holds only if that H is carried off."]}}, "other_reactions": [{"equation": "[C₅H₁₄NSi]* + Hf(NMe₂)₄ → NMe₂* + [C₅H₁₄NSi]Hf(NMe₂)₃*, where the inhibitor's group is in square brackets", "r²SCAN+rVV10": {"reaction_energy_eV": 0.62}, "notes_on_the_results": {"doubts": ["At 250 °C its product mostly falls back."]}}]}, "HfO₂": {"note": "These take the layer as given, though r²SCAN+rVV10 doesn't show it to stay at 350 °C.", "cell": "1.19 nm², with 141 atoms in the slab and its layer, 1×1 k-points and a cutoff of 540 eV", "not_searched": ["The clean face's reaction Hf(NMe₂)₄ → Hf(NMe₂)₃* + NMe₂* wasn't searched here."], "whole_molecule": {"held_by": "no bond or hydrogen bond, going by distances", "shortest_distances_Å": {"its N to an inhibitor's H": 2.48}, "height_of_its_Hf_above_the_undisturbed_layer's_highest_heavy_atom_Å": 0.6, "bader_charge_of_the_bound_molecule_e": 0.01, "binding_energy_eV": {"r²SCAN+rVV10": -0.94, "rev-vdW-DF2": -0.76, "optB88-vdW": -1.22, "HSE06-D3(BJ)": -1.06, "ωB97M-V": -1.1, "spread": "0.46 eV (49%)"}, "vibrations": "estimated", "desorption": {"log10_prefactor_per_second_at_250_C": 19.1, "log10_rate_constant_per_second": {"r²SCAN+rVV10": [9.2, 11.1, 12.4], "rev-vdW-DF2": [11.4, 12.9, "at once"], "optB88-vdW": [5.9, 8.5, 10.1], "HSE06-D3(BJ)": [7.8, 10.0, 11.4], "ωB97M-V": [7.3, 9.6, 11.1], "spread": [5.5, 4.4, null]}}}, "fastest_reaction_by_r²SCAN+rVV10_at_250_C": {"equation": "Hf(NMe₂)₄ → HfC₈H₂₄N₄(H)*, with what it took from the face in brackets", "doubts": ["Some of these results are doubtful; see the notes after them."], "sort": "a reaction in which the face's O–H bond parts", "lengths_at_its_top_Å": {"O–H, parting": 1.2, "N–H, forming": 1.34}, "reaction_energy_eV": {"r²SCAN+rVV10": -0.79, "rev-vdW-DF2": -0.58, "optB88-vdW": -1.09, "HSE06-D3(BJ)": -0.82, "ωB97M-V": -0.91, "spread": "0.51 eV (65%)"}, "vibrations": "calculated and estimated", "log10_prefactor_per_second_at_250_C": 10.8, "notes_on_the_results": {"doubts": ["By r²SCAN+rVV10 at 250 °C its product mostly falls back, so its rate rests on the assumed further step, and would be higher if that is quicker.", "Its product has a HfC₈H₂₅N₄ with no bond to the face or the layer. Whether that would stay wasn't calculated."]}}, "other_reactions": [{"equation": "O–H* + Hf(NMe₂)₄ → O–Hf(NMe₂)₃* + HNMe₂", "doubts": ["Some of these results are doubtful; see the notes after them."], "notes_on_the_results": {"doubts": ["The search drew one of the face's own O atoms 2.1 Å up in the products, and the energies include that. No barrier to that was calculated.", "Other bonds changed too, or an inhibitor was pushed up, and the energies include that."]}}, {"equation": "O–[C₃H₉Si]* + Hf(NMe₂)₄ → O–Hf(NMe₂)₃* + [C₃H₉Si]NMe₂, where the inhibitor's group is in square brackets", "doubts": ["Some of these results are doubtful; see the notes after them."], "notes_on_the_results": {"doubts": ["Its saddle wasn't followed down to the reactants and the products.", "Other bonds changed too, or an inhibitor was pushed up, and the energies include that."]}}]}}, "precursor_on_a_layer_with_one_molecule_missing": {"Ir(111)": {"note": "These take the layer as given, though r²SCAN+rVV10 doesn't show it to stay at 150 or 250 or 350 °C.", "cell": "1.59 nm², with 142 atoms in the slab and its layer, 2×2 k-points and a cutoff of 570 eV", "not_searched": ["No further reaction was searched, since in the learned potential the precursor reacts freely with the face itself."], "whole_molecule": {"held_by": "bonding of its Hf to the face's Ir and bonding of its N to the face's Ir", "shortest_distances_Å": {"its N to the face's Ir": 2.14, "its Hf to the face's Ir": 2.74}, "height_of_its_Hf_above_the_undisturbed_layer's_highest_heavy_atom_Å": -2.3, "bader_charge_of_the_bound_molecule_e": 0.31, "binding_energy_eV": {"r²SCAN+rVV10": -3.06, "rev-vdW-DF2": -2.35, "optB88-vdW": -2.59, "spread": "0.71 eV (23%)"}, "vibrations": "estimated", "desorption": {"log10_prefactor_per_second_at_250_C": 25.1, "log10_rate_constant_per_second": {"r²SCAN+rVV10": [-10.5, -3.7, 0.9], "rev-vdW-DF2": [-2.0, 3.2, 6.7], "optB88-vdW": [-4.9, 0.8, 4.7], "spread": [8.5, 6.9, 5.8]}}}, "fastest_reaction_by_r²SCAN+rVV10_at_250_C": {"equation": "Hf(NMe₂)₄ → C₈H₂₃HfN₄* + H*, by C–H scission", "doubts": ["Some of these results are doubtful; see the notes after them."], "sort": "scission of one of its C–H bonds", "lengths_at_its_top_Å": {"C–H, parting": 1.58}, "reaction_energy_eV": {"r²SCAN+rVV10": -2.91, "rev-vdW-DF2": -2.13, "optB88-vdW": -2.28, "spread": "0.78 eV (27%)"}, "vibrations": "estimated", "log10_prefactor_per_second_at_250_C": 13.1, "notes_on_the_results": {"doubts": ["By r²SCAN+rVV10 at 250 °C its H could return within a second, so its rate holds only if that H is carried off."]}}}, "HfO₂": {"note": "These take the layer as given, though r²SCAN+rVV10 doesn't show it to stay at 350 °C.", "cell": "1.19 nm², with 129 atoms in the slab and its layer, 1×1 k-points and a cutoff of 540 eV", "not_searched": ["The clean face's reaction Hf(NMe₂)₄ → Hf(NMe₂)₃* + NMe₂* wasn't searched here."], "whole_molecule": {"held_by": "no bond or hydrogen bond, going by distances", "shortest_distances_Å": {"its H to the face's Hf": 2.69}, "height_of_its_Hf_above_the_undisturbed_layer's_highest_heavy_atom_Å": 0.2, "bader_charge_of_the_bound_molecule_e": 0.01, "binding_energy_eV": {"r²SCAN+rVV10": -1.04, "rev-vdW-DF2": -0.9, "optB88-vdW": -1.33, "HSE06-D3(BJ)": -1.25, "ωB97M-V": -1.15, "spread": "0.43 eV (41%)"}, "vibrations": "estimated", "desorption": {"log10_prefactor_per_second_at_250_C": 19.1, "log10_rate_constant_per_second": {"r²SCAN+rVV10": [8.1, 10.2, 11.6], "rev-vdW-DF2": [9.7, 11.5, 12.7], "optB88-vdW": [4.6, 7.4, 9.3], "HSE06-D3(BJ)": [5.6, 8.2, 9.9], "ωB97M-V": [6.8, 9.1, 10.7], "spread": [5.1, 4.1, 3.4]}}}, "other_reactions": [{"doubts": ["Its top is a structure with a sum of its reacting bonds' lengths held where, in DFT's own scan along that, the force on its spring changed sign.", "Some of these results are doubtful; see the notes after them."], "notes_on_the_results": {"doubts": ["Its top is a constrained structure, and no saddle.", "Other bonds changed too, or an inhibitor was pushed up, and the energies include that."]}}]}}, "comparison": {"about": "These are calculated steps on ideal slabs, and no forecast of whether or where a film grows, even where the methods agree. A rule that we built on such steps called 22 of 50 published cases of selective deposition rightly (44%), where always saying “no selectivity” gets 25. What follows comes from the same states as the rates above. The precursor's uptake is how often an empty site gains it for at least a second. Where the bound molecule stays that long, every collision is assumed to count, less any that a calculated saddle before that state turns back. Otherwise it's the collisions times the chance of its likeliest reaction that leaves its central atom there. It has a range where a product can fall back or carry that atom off, or where the whole molecule, if it ignored its neighbours, would fill most sites but leaves within a second, as the further step that uses that state up takes a second or no time. Where r²SCAN+rVV10 has a by-product leave within that second, its calculated exit is the further step, and gives no range. By our own criterion the inhibitor stays where a lone molecule takes the layer's form within 100 s at 100 Pa, and then can't return to the gas within a second. A form that loses an H to a metal, or an acidic one to a bare metallic nitride's N or a metal's adsorbed O (whose hop to the metal is assumed), stays instead unless it's over 0.2 eV uphill in free energy, with that H adsorbed or gone as H₂ at 0.1 Pa, and always where we lack the H's energy. The layer is then taken to be complete, unless heat removes one of its molecules, or takes one over the top of a scission on a metal (other than a β hydrogen's), within a second, which may only thin it, and the precursor then has no rate. Nor has it where a form that wouldn't last crosses such a top, or loses one of two fragments other than H, sooner than it returns to the gas. Otherwise, where no form stays the surface is taken to be clean, though a few molecules may still break there, and where only another form does, whose layer wasn't calculated, the precursor has no rate. A layer is full by our own cut-off on what a further molecule gains, and a missing molecule's site is as it was before the inhibitor came. Further bonds, cross-links and reactions of a molecule's leftover ligands are left out, and only a few sorts of loss were searched. A form that has given off a by-product is assumed not to return, though on a hydroxylated oxide it might, by taking a neighbouring OH's proton.", "the_inhibitor's_fate": {"Ir(111)": {"note": "These leave out a possible way of decomposing, which wasn't searched.", "r²SCAN+rVV10": ["thins or decomposes", "thins or decomposes", "thins or decomposes"], "rev-vdW-DF2": ["thins or decomposes", "thins or decomposes", "thins or decomposes"], "optB88-vdW": ["thins or decomposes", "thins or decomposes", "thins or decomposes"]}, "HfO₂": {"r²SCAN+rVV10": ["stays", "stays", "thins or decomposes"], "rev-vdW-DF2": ["stays", "stays", "thins or decomposes"], "optB88-vdW": ["stays", "stays", "thins or decomposes"], "HSE06-D3(BJ)": ["stays", "stays", "thins or decomposes"], "ωB97M-V": ["stays", "stays", "stays"]}}, "log10_of_the_precursor's_uptake_on_Ir(111)_over_that_on_HfO₂": {"without the inhibitor": {"r²SCAN+rVV10": [0.0, 0.0, 0.0], "rev-vdW-DF2": [0.0, 0.0, 0.2], "optB88-vdW": [0.0, 0.0, 0.0], "spread": [0.0, 0.0, 0.2]}}, "at_250_C": {"the inhibitor": "By r²SCAN+rVV10, on Ir(111) the inhibitor thins or decomposes, and on HfO₂ it stays. On Ir(111) the layer's form lasts only if the H that it loses is carried off. On Ir(111) heat breaks up a better-held molecule of the layer in very roughly 10^-9 s (SiC₅H₁₄N* → SiC₄H₁₂N* + CH* + H*, -1.1 eV), though its fragments may rejoin. What that leaves can differ from the calculated gap. On HfO₂ heat removes a better-held molecule of the layer in about 10^3 s (C₃H₉OSi* + H* → C₃H₁₀OSi, +2.3 eV). What that leaves can differ from the calculated gap. On HfO₂ H₂O removes a better-held molecule of the layer in about 10^-1 s (C₃H₉OSi* + H₂O → C₃H₁₀OSi + OH*, +0.5 eV). What that leaves can differ from the calculated gap. On HfO₂ one more molecule would still lower the free energy, by about 0.8 eV, so a real layer is probably denser, and may block better. The film's own surface is like HfO₂, so in this model further doses of the inhibitor would fare on the film as they do there.", "without the inhibitor": "By r²SCAN+rVV10, on Ir(111) the precursor binds by 4.1 eV and stays, and is assumed to be taken up at every collision, which is an upper limit, as any barrier on its way in is left out. On HfO₂ the precursor is taken up by reacting (O–H* + Hf(NMe₂)₄ → O–Hf(NMe₂)₃* + HNMe₂), at about 10^4 s⁻¹. Its calculated uptake is within tenfold on the two by all 3 methods. It's over 1 s⁻¹ on both by all 3 methods."}}, "run_times": {"about": "Measured hours of all the calculations that this pair draws on, most of which other records share. A card is a GPU.", "programs": ["dft", "dft", "PET-MAD-S 1.6.0", "dft-python", "simple-dftd3 1.7"], "r²SCAN+rVV10": {"core_hours": 2515.46}, "rev-vdW-DF2": {"core_hours": 267.62}, "optB88-vdW": {"core_hours": 252.96}, "HSE06-D3(BJ)": {"core_hours": 12.44, "card_hours": 0.41}, "ωB97M-V": {"core_hours": 35.39, "card_hours": 0.89}, "searches, and other runs": {"core_hours": 737.18, "card_hours": 0.33}}}